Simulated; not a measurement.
{"formula": "Ba2CeO4", "space_group": "I4/mmm", "property": "refractive index and optical absorption", "method": {"name": "r²SCAN by independent particles, moved to HSE06's gap, without excitons, local fields, phonons or spin–orbit coupling", "program": "dft", "known_error": "In our tests on 54 crystals with direct gaps over 1.2 eV, it missed the refractive index measured below the gap by 3% on average, while Abbe numbers were about a quarter too high, and absorption near the edge was often only half the measured."}, "notes": ["r²SCAN misplaces the f levels of Ce, so the transitions from or to them are unreliable.", "The onsets share the error of HSE06's gap. In our three tests on gaps that end in an empty f level, HSE06 without spin–orbit coupling lay 0 to 1.1 eV above the measured optical gap.", "Coordinates of k are in the reciprocal axes of the conventional cell.", "The remaining notes are on the crystal's structure and ground state.", "The gap in r²SCAN is typically 20 to 30% too narrow, by our tests."], "caution": "Some of these results are doubtful; see the notes after them.", "values": {"refractive_index_at_long_wavelengths": 1.96, "electronic_permittivity": 3.85, "refractive_index_at_589_nm": 2.0, "refractive_index_at_589_nm_by_polarisation": {"across c": 1.98, "along c": 2.05}, "birefringence_at_long_wavelengths": 0.069, "birefringence_at_589_nm": 0.074, "abbe_number": 31, "onset_of_direct_absorption_at_1_per_μm_eV": 4.51, "onset_above_band_gap_eV": 0.14, "onset_of_direct_absorption_at_10_per_μm_eV": 5.11, "direct_absorption_at_589_nm_per_μm": 0, "efficiency_of_an_ideal_solar_cell_0.5_μm_thick_by_direct_absorption_percent": 0.0}, "structure": {"cell": {"a": 4.444, "c": 13.485}, "sites": [["Ba", "4e", 0, 0, 0.353], ["Ce", "2a", 0, 0, 0], ["O", "4c", 0, 0.5, 0], ["O", "4e", 0, 0, 0.1667]], "relaxed_in": "r²SCAN", "starting_structure": "a calculated one from the Alexandria database"}, "ground_state": {"method": "r²SCAN", "program": "dft", "energy_above_hull_meV_per_atom": 26, "magnetic_order": "none"}, "notes_on_the_results": {"notes": ["Every transition is moved up by 1.70 eV, which makes the least direct gap 4.45 eV, as in HSE06. The band gap in HSE06 is 4.37 eV, and without phonons nothing is absorbed between the two.", "The transition across r²SCAN's least direct gap, at the zone-boundary point k = (0, 0, 1), is forbidden or nearly so: its Kane energy 2|p|²/m is under 0.01 eV. The first transition at that point whose mean Kane energy is 1 eV or more lies 2.67 eV higher.", "Some polarisation reaches 1 per μm at 4.49 eV, but from 4.58 to 4.78 eV none does, and only at 4.90 eV do they all. By axis, it is first reached at 4.78 eV across c and 4.49 eV along c. In between, the strongest absorption falls back to 0.10 per μm, at 4.68 eV.", "Up to 11 eV, the mean ε₂, smoothed by 0.1 eV, has 5 peaks, of which the lowest in energy and the most prominent are 2.5 at 5.3 eV, 3.8 at 5.9 eV, 3.4 at 6.8 eV and 4.5 at 9.0 eV.", "Spin–orbit coupling, which is left out, narrows the least direct gap by 0.16 eV, and may move the onsets by as much.", "A weaker band lies below the main absorption, and the onset at 1 per μm may be either's.", "The remaining notes are on the crystal's structure and ground state.", "The crystal lies 26 meV per atom above another structure of this formula, one built by analogy with a form of Sr₂CeO₄, in space group Pbam."]}, "run_times": {"this_property": ["HSE06 single point with band energies (7 atoms, 75 k-points, bands at 5 k-points): 44 s on 16 vCPUs (Intel Xeon).", "r²SCAN single point with independent-particle optics (7 atoms, 147 k-points, 77 bands, k·p interpolation between the k-points): 20 s on 4 vCPUs (AMD EPYC).", "r²SCAN single point with independent-particle optics (7 atoms, 147 k-points, 1 k-point for the optics, 36 empty bands): 6 s on 4 vCPUs (AMD EPYC).", "Together these used 13 vCPU-minutes."]}}